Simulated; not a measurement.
{"material": "amorphous SiO₂/largely crystalline HfO₂ with an oxide layer of 75% Sc and 25% Ta", "family": "dipole layers between amorphous silica and largely crystalline hafnia", "design": {"dopant": "Ta", "codopant": "Sc", "share": 75}, "added_cations_1e14_per_cm2": {"Sc": 5.44, "Ta": 1.81}, "method": "Learned potentials made this structure. NEP89 quenched the two films, and PET-MAD relaxed them, and then, with every mass set to 25 u, melted the middle of the stack at 5000 K, held it at 3200 K for 4.5 ps, cooled it to 1400 K in 9 ps and then to 100 K, and relaxed it. r²SCAN at 500 eV (PAW, Γ point, dipole correction) then relaxed it for up to 12 steps, towards 0.12 eV/Å. Atoms tagged 0 stayed where the potentials put them, and those tagged 2 moved as one body. The undoped stacks' and crystalline oxides' values were calculated beforehand in the DFT code, with the same PAW files. A threshold shift is the vacuum step of a blank, which is the same stack with a layer of HfO₂, less this stack's.", "check_against_measurements": "This method missed its check: for six elements, differences between mean shifts were 0.32 V off, where 0.25 was allowed and predicting no change gives 0.44. That supports a large change's direction, and not its size. The other quantities are unchecked. Measured with Sc alone, in other stacks: −0.05 V for a whole film of its oxide, with fixed charge taken out (Adachi et al., ECS Transactions 11(4), 157, 2007).", "limits": "There is no silicon channel, gate metal or fixed charge, and the layer was put at the interface by hand. The potentials have no explicit long-range electrostatics. PET-MAD's energies favour large dipoles more than r²SCAN's do, so it probably exaggerates differences between layers. The slab's free faces can set its gap. The melt's height is fixed by an assumed volume for each oxide, which the added thickness mostly repeats.", "note": "This is one small glass. Its step scatters from glass to glass by 0.6 to 1.2 V, depending on the layer, so only the mean of many is a prediction. A state's shares are as the DFT code divides it among the atoms, and another division would give other shares.", "zero_of_the_shifts": "The blank only adds HfO₂ to HfO₂, which should shift nothing, yet its vacuum step lies 0.26 ± 0.05 V from that of the stack with no layer, for an unknown cause. So the zero of these shifts is unsure by about that much, and those from the blank were mostly more negative than the measured ones. This layer's mean shift is negative from the blank and positive from the stack with no layer, so the calculation doesn't show which way it moves a threshold.", "threshold_shift_of_all_cells_V": {"mean": -0.131, "standard_error": 0.081, "cells": 126, "mean_from_the_stack_with_no_layer": 0.129}, "r2SCAN": {"vacuum_step_hafnia_less_silica_eV": -0.87, "slab_gap_eV": 3.881, "highest_filled_state_shares": {"O": 0.95, "Si": 0.01, "Hf": 0.03, "Sc": 0.01, "Ta": 0.0}, "lowest_empty_state_shares": {"O": 0.32, "Si": 0.01, "Hf": 0.04, "Sc": 0.17, "Ta": 0.45}, "threshold_shift_V": -0.63, "largest_force_left_eV_per_angstrom": 0.107, "dopants": {"Sc": {"effective_coordination_number": 4.26, "oxygen_bond_angstrom": 2.029, "share_of_its_oxygens_on_Si": 0.4, "share_of_its_oxygens_on_Hf": 0.35}, "Ta": {"effective_coordination_number": 5.14, "oxygen_bond_angstrom": 1.946, "share_of_its_oxygens_on_Si": 0.1, "share_of_its_oxygens_on_Hf": 0.5}}, "Si_O_Si_bridges": 42, "oxygens_on_one_Si": 12, "O_O_bonds": 0}, "structure_from_the_learned_potentials": {"cell_angstrom": [10.5, 10.5, 29.0], "elements": "O Si O O O O Si O O O Si O O O Si O O Si O Si O Si O O O Si O Si Si O Si Si O O O O Si O O O O O Si O O O O O Si Si Si Si O O O O O O O O Si O O Si Si Si O O Si O Si O O Hf O Hf Hf Hf Hf O Hf O Hf Hf O O Hf O Hf O Hf O Hf O O Hf O O O Hf O Hf O O O O O O O O O O Hf O O O O O O O O O O O Hf Hf Hf O Hf O O Hf O O O O Hf O Hf O Hf O O O Sc O O O Sc O Ta O O Ta O O O Sc O O Sc O O O Sc Sc", "tags": "0101000010011010010001010111010000100011110111101101010110111110100100111122112212211212121122221111122122211221212221111222122111121211122221211111111111111111111111", "positions_angstrom": [[2.121, 7.28, 5.22], [6.46, 9.312, 9.797], [10.264, 1.556, 7.955], [7.755, 4.439, 20.213], [2.691, 8.242, 7.71], [8.355, 8.876, 6.775], [4.831, 10.38, 6.104], [0.05, 10.174, 5.994], [6.175, 1.576, 11.986], [6.27, 8.581, 8.342], [0.687, 0.964, 6.731], [2.371, 9.528, 11.301], [1.409, 2.39, 9.821], [10.127, 7.461, 5.591], [1.325, 8.295, 11.189], [0.096, 8.623, 8.007], [5.405, 4.219, 6.37], [6.016, 4.677, 9.808], [1.073, 3.748, 7.56], [0.381, 2.865, 8.714], [3.674, 9.359, 5.525], [1.874, 5.775, 12.807], [3.021, 3.514, 5.697], [7.678, 8.563, 10.588], [0.8, 4.905, 5.236], [4.663, 4.76, 12.572], [9.54, 6.52, 10.312], [4.925, 1.877, 12.919], [0.868, 6.426, 5.804], [5.181, 5.194, 11.12], [1.425, 3.586, 5.985], [3.498, 0.993, 8.326], [4.831, 1.484, 5.63], [4.603, 10.494, 7.696], [6.728, 0.411, 9.652], [6.742, 6.724, 6.613], [9.913, 8.779, 6.545], [4.023, 2.496, 7.928], [3.579, 0.86, 9.956], [1.585, 4.642, 11.73], [8.465, 1.958, 10.891], [9.182, 4.384, 11.877], [6.857, 8.356, 6.857], [2.339, 9.124, 15.072], [1.725, 7.378, 12.456], [9.809, 3.939, 9.336], [7.529, 5.163, 9.888], [1.055, 6.288, 7.422], [3.356, 9.069, 16.394], [9.066, 4.945, 10.346], [1.317, 7.613, 8.312], [8.965, 7.771, 11.224], [0.813, 2.128, 5.582], [10.286, 8.785, 11.288], [2.126, 0.716, 7.474], [3.87, 0.618, 12.576], [4.072, 3.188, 12.32], [6.137, 9.443, 5.861], [6.129, 3.034, 9.815], [1.604, 7.424, 9.872], [3.804, 10.23, 11.107], [7.028, 3.553, 15.828], [6.561, 7.176, 17.673], [5.452, 5.758, 6.983], [6.934, 1.772, 10.527], [3.242, 7.932, 6.192], [4.287, 6.706, 6.376], [5.058, 9.281, 10.733], [4.372, 2.923, 6.385], [5.309, 5.519, 8.59], [5.617, 3.754, 15.087], [9.157, 9.492, 17.93], [4.317, 4.494, 20.165], [0.658, 5.662, 18.019], [2.536, 3.339, 21.759], [4.287, 4.753, 22.245], [5.948, 8.335, 19.653], [7.629, 0.428, 18.253], [4.286, 10.0, 22.258], [6.041, 5.865, 21.964], [5.998, 3.123, 19.612], [9.535, 3.336, 21.763], [0.786, 4.751, 22.245], [2.457, 8.455, 19.667], [7.887, 1.975, 19.576], [2.536, 0.613, 21.962], [9.578, 8.456, 19.631], [4.285, 8.627, 23.73], [4.449, 5.939, 17.533], [7.783, 3.378, 23.717], [2.748, 3.426, 19.601], [2.661, 5.015, 18.152], [9.537, 2.085, 23.347], [2.536, 8.587, 21.775], [4.283, 3.381, 23.716], [0.788, 9.999, 22.258], [9.317, 6.934, 18.076], [1.152, 6.885, 16.622], [2.847, 2.105, 17.962], [9.557, 3.097, 19.683], [4.195, 9.752, 20.104], [7.788, 4.751, 22.248], [0.786, 6.185, 23.776], [7.514, 9.972, 16.162], [4.287, 0.942, 23.775], [6.034, 3.341, 21.761], [6.034, 8.588, 21.775], [0.933, 7.135, 19.454], [8.879, 1.753, 16.637], [0.787, 0.941, 23.776], [0.789, 3.38, 23.715], [9.36, 3.467, 14.278], [2.537, 7.332, 23.354], [6.007, 4.697, 18.286], [7.792, 6.185, 23.778], [9.536, 0.608, 21.967], [6.039, 0.614, 21.964], [0.788, 4.376, 20.002], [5.957, 1.758, 18.009], [4.293, 2.007, 19.922], [0.765, 9.607, 20.142], [9.538, 5.863, 21.96], [9.535, 8.585, 21.773], [4.287, 6.186, 23.774], [4.314, 0.592, 18.331], [7.785, 9.999, 22.26], [6.037, 2.089, 23.345], [0.336, 2.01, 18.732], [1.212, 2.122, 16.812], [7.865, 9.81, 20.088], [0.507, 0.552, 15.666], [2.538, 2.09, 23.344], [0.422, 3.922, 16.54], [2.535, 5.865, 21.96], [8.761, 0.791, 13.726], [3.994, 7.577, 16.466], [7.687, 5.796, 18.705], [7.787, 0.94, 23.78], [9.538, 7.331, 23.354], [0.787, 8.626, 23.73], [6.038, 7.334, 23.356], [2.646, 9.391, 17.89], [7.782, 8.625, 23.731], [5.979, 9.774, 18.325], [9.25, 5.514, 13.591], [5.216, 2.254, 14.449], [8.679, 7.173, 12.689], [0.935, 1.686, 12.692], [1.988, 0.655, 14.227], [5.857, 4.593, 13.647], [9.102, 0.168, 15.392], [4.247, 7.252, 19.27], [0.753, 5.809, 13.997], [8.908, 3.8, 16.057], [9.634, 8.735, 15.196], [8.726, 5.68, 15.62], [9.128, 4.38, 18.086], [9.476, 2.288, 12.549], [4.219, 10.426, 16.341], [3.463, 5.635, 13.191], [0.88, 7.713, 14.977], [7.703, 7.252, 20.065], [2.423, 2.15, 15.181], [4.614, 4.614, 15.975], [2.096, 2.768, 11.534], [8.275, 8.056, 16.638]]}, "structure_after_r2SCAN": {"cell_angstrom": [10.5, 10.5, 29.0], "elements": "O Si O O O O Si O O O Si O O O Si O O Si O Si O Si O O O Si O Si Si O Si Si O O O O Si O O O O O Si O O O O O Si Si Si Si O O O O O O O O Si O O Si Si Si O O Si O Si O O Hf O Hf Hf Hf Hf O Hf O Hf Hf O O Hf O Hf O Hf O Hf O O Hf O O O Hf O Hf O O O O O O O O O O Hf O O O O O O O O O O O Hf Hf Hf O Hf O O Hf O O O O Hf O Hf O Hf O O O Sc O O O Sc O Ta O O Ta O O O Sc O O Sc O O O Sc Sc", "tags": "0101000010011010010001010111010000100011110111101101010110111110100100111122112212211212121122221111122122211221212221111222122111121211122221211111111111111111111111", "positions_angstrom": [[2.121, 7.28, 5.22], [6.469, 9.28, 9.798], [10.264, 1.556, 7.955], [7.704, 4.156, 20.07], [2.691, 8.242, 7.71], [8.355, 8.876, 6.775], [4.831, 10.38, 6.104], [0.05, 10.174, 5.994], [6.199, 1.521, 11.94], [6.27, 8.581, 8.342], [0.687, 0.964, 6.731], [2.373, 9.439, 11.327], [1.449, 2.366, 9.764], [10.127, 7.461, 5.591], [1.315, 8.214, 11.196], [0.096, 8.623, 8.007], [5.405, 4.219, 6.37], [6.004, 4.644, 9.796], [1.073, 3.748, 7.56], [0.381, 2.865, 8.714], [3.674, 9.359, 5.525], [1.854, 5.636, 12.741], [3.021, 3.514, 5.697], [7.687, 8.527, 10.577], [0.8, 4.905, 5.236], [4.646, 4.651, 12.557], [9.541, 6.474, 10.273], [4.941, 1.77, 12.873], [0.868, 6.426, 5.804], [5.157, 5.122, 11.115], [1.425, 3.586, 5.985], [3.498, 0.993, 8.326], [4.831, 1.484, 5.63], [4.603, 10.494, 7.696], [6.71, 0.373, 9.619], [6.742, 6.724, 6.613], [9.913, 8.779, 6.545], [4.023, 2.496, 7.928], [3.556, 0.8, 9.952], [1.608, 4.527, 11.637], [8.473, 1.909, 10.793], [9.19, 4.293, 11.825], [6.857, 8.356, 6.857], [2.333, 8.909, 14.941], [1.7, 7.252, 12.431], [9.791, 3.92, 9.297], [7.513, 5.132, 9.892], [1.055, 6.288, 7.422], [3.352, 8.836, 16.256], [9.055, 4.904, 10.326], [1.317, 7.613, 8.312], [8.953, 7.7, 11.213], [0.813, 2.128, 5.582], [10.28, 8.705, 11.318], [2.126, 0.716, 7.474], [3.891, 0.518, 12.535], [4.074, 3.078, 12.294], [6.137, 9.443, 5.861], [6.118, 3.002, 9.78], [1.605, 7.382, 9.861], [3.797, 10.147, 11.081], [6.992, 3.402, 15.799], [6.519, 6.952, 17.575], [5.452, 5.758, 6.983], [6.935, 1.739, 10.474], [3.242, 7.932, 6.192], [4.287, 6.706, 6.376], [5.058, 9.217, 10.708], [4.372, 2.923, 6.385], [5.309, 5.519, 8.59], [5.591, 3.582, 15.043], [9.113, 9.237, 17.807], [4.254, 4.213, 20.032], [0.626, 5.412, 17.895], [2.477, 3.033, 21.625], [4.227, 4.448, 22.111], [5.909, 8.075, 19.516], [7.562, 0.154, 18.13], [4.226, 9.695, 22.124], [5.981, 5.56, 21.831], [5.944, 2.862, 19.477], [9.476, 3.03, 21.629], [0.726, 4.445, 22.111], [2.414, 8.202, 19.536], [7.841, 1.7, 19.432], [2.476, 0.308, 21.828], [9.539, 8.184, 19.499], [4.226, 8.321, 23.596], [4.376, 5.708, 17.446], [7.723, 3.072, 23.584], [2.687, 3.152, 19.475], [2.606, 4.759, 18.04], [9.478, 1.779, 23.213], [2.476, 8.281, 21.641], [4.223, 3.076, 23.582], [0.728, 9.693, 22.124], [9.273, 6.685, 17.961], [1.143, 6.65, 16.519], [2.774, 1.836, 17.838], [9.501, 2.829, 19.551], [4.139, 9.481, 19.97], [7.729, 4.445, 22.114], [0.726, 5.879, 23.642], [7.492, 9.728, 16.028], [4.227, 0.636, 23.641], [5.974, 3.035, 21.627], [5.974, 8.283, 21.641], [0.897, 6.874, 19.325], [8.868, 1.536, 16.458], [0.727, 0.635, 23.643], [0.73, 3.074, 23.582], [9.313, 3.297, 14.168], [2.477, 7.026, 23.22], [5.936, 4.471, 18.186], [7.732, 5.879, 23.645], [9.476, 0.302, 21.833], [5.979, 0.308, 21.831], [0.73, 4.1, 19.869], [5.908, 1.506, 17.879], [4.242, 1.738, 19.784], [0.709, 9.336, 20.001], [9.478, 5.558, 21.827], [9.475, 8.279, 21.64], [4.227, 5.88, 23.64], [4.257, 0.339, 18.201], [7.725, 9.693, 22.126], [5.977, 1.783, 23.212], [0.262, 1.739, 18.585], [1.154, 1.866, 16.68], [7.792, 9.516, 19.945], [0.481, 0.291, 15.533], [2.478, 1.784, 23.21], [0.398, 3.686, 16.415], [2.476, 5.56, 21.826], [8.768, 0.564, 13.577], [3.974, 7.34, 16.331], [7.637, 5.542, 18.584], [7.727, 0.634, 23.646], [9.478, 7.026, 23.22], [0.727, 8.321, 23.596], [5.979, 7.028, 23.222], [2.629, 9.146, 17.747], [7.722, 8.32, 23.598], [5.923, 9.519, 18.19], [9.2, 5.372, 13.54], [5.234, 2.086, 14.406], [8.627, 7.042, 12.638], [0.937, 1.54, 12.596], [1.973, 0.433, 14.099], [5.844, 4.46, 13.624], [9.075, -0.068, 15.248], [4.182, 6.995, 19.149], [0.717, 5.629, 13.908], [8.88, 3.578, 15.964], [9.609, 8.496, 15.092], [8.695, 5.483, 15.55], [9.091, 4.127, 17.962], [9.483, 2.127, 12.471], [4.208, 10.197, 16.199], [3.435, 5.515, 13.169], [0.874, 7.519, 14.891], [7.648, 6.964, 19.956], [2.393, 1.914, 15.076], [4.522, 4.388, 15.889], [2.118, 2.643, 11.496], [8.237, 7.804, 16.51]]}, "run_times": ["melt and quench of 2 cells with the learned potential PET-MAD, 64 runs (166 atoms): 2,144 to 5,477 s each on 4 vCPUs (AMD EPYC, Intel Xeon).", "r²SCAN relaxation, 127 runs (166 atoms): 121 to 1,001 s each on 16 vCPUs (AMD EPYC, Intel Xeon).", "HSE06 single point, 4 runs (166 atoms): 422 to 528 s each on 16 vCPUs (AMD EPYC)."]}